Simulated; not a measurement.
{"material": "amorphous Si₁₂Te₄₉Se₃₉", "nominal_atomic_percent": {"Se": 39.0, "Si": 12.0, "Te": 49.0}, "how_its_cells_were_made": "A learned potential (a NEP) cooled 6 melts of about 100 atoms (starting temperature 1200 K) at 0.7 K/ps, under 0.3 GPa, and another, PET-MAD, annealed them. VASP, in r²SCAN+rVV10 without spin, then relaxed each glass's atoms and volume at 0 K. The melts were cooled under a load, which was chosen to bring six trial glasses near their measured densities. So fast a quench leaves more disorder than a real glass has, and the composition may really crystallise or unmix.", "cell": "Number 6 of 6. One cell's values scatter about the glass's.", "atoms_in_the_cell": {"Se": 39, "Si": 12, "Te": 49}, "structure": {"method": "A learned potential's quench, last relaxed in r²SCAN+rVV10 by our DFT code.", "cubic_cell_side_angstrom": 14.994, "positions_angstrom": {"Se": [[14.19, 11.66, 10.06], [2.35, 4.41, 9.33], [11.29, 3.49, 12.3], [11.49, 9.46, 8.23], [11.08, 7.84, 1.8], [9.08, 3.93, 8.59], [14.16, 12.15, 13.83], [3.85, 1.23, 11.09], [6.72, 1.3, 8.57], [8.65, 10.6, 10.5], [0.2, 0.14, 11.58], [1.47, 9.28, 3.99], [7.75, 12.86, 13.24], [6.54, 6.84, 3.6], [13.09, 9.02, 12.66], [9.44, 2.74, 4.06], [13.15, 2.78, 2.65], [9.49, 8.78, 5.01], [5.36, 2.24, 0.61], [13.02, 5.81, 14.39], [0.8, 3.53, 12.71], [2.68, 13.51, 13.48], [7.91, 8.07, 8.18], [1.39, 6.83, 14.27], [4.9, 9.14, 10.18], [14.43, 6.22, 10.91], [4.83, 6.34, 7.86], [13.0, 9.48, 4.59], [0.06, 4.79, 6.21], [14.22, 9.32, 0.94], [2.15, 10.24, 8.08], [10.27, 11.44, 2.62], [2.15, 2.81, 2.69], [14.24, 2.76, 9.24], [6.18, 11.65, 8.08], [2.85, 13.05, 9.72], [14.49, 6.34, 2.76], [1.64, 9.93, 11.84], [10.37, 0.81, 7.33]], "Si": [[14.49, 10.65, 12.1], [6.89, 9.81, 9.24], [14.52, 7.09, 0.58], [0.45, 13.99, 13.51], [0.45, 4.19, 10.56], [11.01, 9.42, 3.42], [14.89, 5.61, 13.05], [9.69, 8.81, 9.47], [2.44, 14.54, 11.42], [14.48, 8.63, 3.09], [0.96, 3.42, 7.82], [1.45, 11.26, 9.99]], "Te": [[8.94, 9.33, 13.56], [2.49, 13.68, 3.23], [13.75, 2.59, 0.2], [7.32, 11.35, 4.23], [8.07, 4.73, 14.39], [11.18, 5.34, 9.09], [11.09, 1.21, 2.74], [4.97, 8.91, 2.7], [11.72, 14.05, 8.58], [4.89, 10.57, 13.57], [2.65, 7.39, 2.69], [0.99, 1.4, 4.52], [4.6, 4.68, 0.62], [5.58, 8.1, 14.67], [9.02, 14.66, 5.4], [9.81, 1.58, 11.28], [9.84, 13.75, 14.37], [11.25, 5.83, 5.53], [5.29, 10.57, 5.92], [5.19, 7.09, 11.73], [1.07, 7.89, 7.99], [11.19, 10.79, 13.68], [12.73, 14.16, 4.34], [6.55, 3.54, 12.33], [2.97, 1.23, 0.81], [8.11, 4.82, 6.23], [11.28, 14.4, 12.08], [6.72, 13.86, 3.3], [7.12, 5.39, 10.39], [5.07, 4.81, 3.4], [10.28, 3.17, 14.63], [14.86, 0.07, 0.75], [6.38, 0.15, 6.26], [14.39, 12.37, 6.1], [12.45, 12.69, 2.06], [2.16, 12.38, 5.63], [10.09, 5.05, 3.08], [2.41, 1.57, 6.88], [12.72, 3.57, 6.05], [5.51, 4.1, 6.81], [8.57, 8.07, 1.06], [7.54, 14.46, 10.14], [5.87, 14.72, 12.38], [10.1, 10.79, 6.54], [3.22, 11.49, 1.6], [2.95, 7.04, 6.25], [14.26, 14.65, 7.7], [5.72, 12.34, 0.54], [10.42, 7.05, 11.1]]}}, "density": {"method": "The volume that VASP's r²SCAN+rVV10 gave after the learned potential's quench.", "known_error": "It was about 4% under the measured density in 32 chalcogenide glasses and films.", "g_per_cm3": 4.76}, "thermal_conductivity": {"method": "Calculated by the harmonic theory of Allen and Feldman, in r²SCAN+rVV10 without spin, by our plane-wave PAW DFT code. That relaxed the cell's atoms again at its volume, to 0.003 eV/Å, and found its force constants by perturbation theory, at 300 eV and Γ. They were interpolated to 4×4×4 wavevectors, with the long-ranged forces of the Born charges. A mode's diffusivity sums its couplings to the others by the heat flux, and we gave that sum's delta function a Gaussian's standard deviation of 0.31 meV, which is four spacings of the lower half of the modes. The modes have Bose–Einstein statistics, and the structure is frozen at every temperature. Anharmonicity, the long free paths of sound waves, any electrons' heat and a film's interfaces are left out.", "known_error": "It usually reads low, and it failed its check on changes. For about 35 chalcogenide glasses and films at room temperature, it gave a median of about 0.75 of the measured value, and 0.6 to 1.15 for eight in ten. Most bulk selenides read about 0.7, as did Ge₂Sb₂Te₅, the best-measured film, while one laboratory's films and two Te-rich glasses mostly read high. It followed the changes among bulk Ge–Ga–Se glasses, but among like tellurides it did worse than assuming none. Other temperatures are unchecked, and many such glasses soften or crystallise below 600 K.", "at_300_k_w_per_m_k": 0.13, "along_x_y_and_z_at_300_k_w_per_m_k": [0.118, 0.12, 0.152], "by_temperature_w_per_m_k": {"100 K": 0.122, "150 K": 0.127, "200 K": 0.128, "250 K": 0.129, "300 K": 0.13, "400 K": 0.13, "500 K": 0.131, "600 K": 0.131}}, "dielectric_response": {"method": "Perturbation theory in r²SCAN+rVV10 by our DFT code, on one shifted k-point, with the ions' part from the harmonic modes at Γ. One soft mode can dominate that part in a cell.", "known_error": "These weren't checked against measurements, and defect levels in a quenched cell's gap can inflate them. In 99 chalcogenide cells the electronic constant was a median 6% above that of a method in VASP, and the static one 9%. In this cell, the program warned that the k-points may be too few for this response.", "electronic_dielectric_constant": 10.4, "static_dielectric_constant": 20.0, "mean_born_charges_e": {"Se": -1.24, "Si": 2.52, "Te": 0.37}}, "run_times": ["r²SCAN+rVV10 relaxation, perturbation theory with a field and Allen–Feldman sums in our DFT code (100 atoms): 2,851 s on 16 vCPUs (AMD EPYC)."]}